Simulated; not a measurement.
{"formula": "La6Ge2AsSe3", "space_group": "C2/m", "property": "optical response and colour of a metal", "method": {"name": "r²SCAN+rVV10", "program": "dft", "known_error": "In our tests on 21 metals, its reflectance near 633 nm missed the measured one by 4 percentage points in the median, but by 19 to 28 in copper, TiN and AuAl₂, and in an earlier test by 38 in VN."}, "notes": ["The spectrum is that of independent particles, without local fields or spin–orbit coupling. The free electrons' damping isn't calculated, but taken as 0.1 eV. The transitions between bands are smeared by 0.1 eV, and their lifetimes, which would smooth peaks and dips, are left out.", "A reflectance is a flat surface's at normal incidence, and the colour is that of its mirror reflection in daylight. They and ε are means over polarisations. The film is free-standing and has that mean ε, and the sunlight is AM1.5G. The sphere is far smaller than the wavelength, and a value for a range is a mean over photon energy. The dip is the lowest clear local minimum from 390 to 750 nm, and its place is only rough.", "r²SCAN+rVV10 misplaces the f levels of La, so the transitions from or to them are unreliable.", "The lowest plasmon is taken as the first energy at which ε₁ rises through zero with an ε₂ under 2, or under 5 if that zero is sharp. The strongest peak of energy loss can lie far higher. Over 8 eV ε₁ often grazes zero, so the plasmon can be many eV wide, and another zero could have counted. Its energy hasn't been tested against measurement."], "values": {"unscreened_plasma_energy_of_free_electrons_eV": 2.76, "least_unscreened_plasma_energy_over_polarisations_eV": 2.68, "polarisation_of_plasmon_and_onset": "none, as they are those of the mean ε", "lowest_plasmon_eV": 11.93, "interband_onset_eV": null, "reflectance_percent": {"450 nm": 32, "550 nm": 28, "633 nm": 29, "650 nm": 29}, "permittivity_at_633_nm": {"ε1": 5.6, "ε2": 6.5}, "dip_in_reflectance": {"wavelength_nm": 600, "reflectance_percent": 28}, "interband_ε2": {"0.5 eV": 0.97, "0.75 eV": 2.8, "1 eV": 7.2, "1.25 eV": 8.9, "1.5 eV": 8.8, "2 eV": 6.2, "3 eV": 7.7, "5 eV": 7.8}, "colour_CIELAB": {"L*": 61, "a*": 1, "b*": -5, "C*": 5}, "sunlight_absorbed_by_an_opaque_piece_percent": 67, "daylight_through_a_10_nm_film_percent": 52, "width_of_hyperbolic_range_eV": 0.0, "absorption_of_a_small_sphere_in_water_um2_per_um3": {"400 to 700 nm": 13, "700 to 1350 nm": 7.1}, "mean_interband_ε2_from_800_to_2500_nm": 6.0}, "structure": {"cell": {"a": 19.026, "b": 4.369, "c": 8.728, "beta": 103.16}, "sites": [["La", "4i", 0.1652, 0, 0.09], ["La", "4i", 0.169, 0, 0.5777], ["La", "4i", 0.4969, 0, 0.754], ["Ge", "4i", 0.3343, 0, 0.6687], ["As", "2a", 0, 0, 0], ["Se", "2c", 0, 0, 0.5], ["Se", "4i", 0.3343, 0, 0.1662]], "relaxed_in": "r²SCAN+rVV10", "starting_structure": "a calculated one from the Alexandria database"}, "ground_state": {"method": "r²SCAN+rVV10", "program": "dft", "energy_above_hull_meV_per_atom": 0, "magnetic_order": "none"}, "notes_on_the_results": {"notes": ["The free electrons' plasma energy is 2.76 eV (2.8 along b, 2.8 at 23° from c and 2.7 at 10° from a). The mean ε₁ first rises through zero at 0.70 eV, but with an ε₂ of 4.4 that is too damped to count as a plasmon. With such a loss a zero counts only if its width is under a fifth of its energy, and this one's width is 0.17 eV, which depends on the assumed damping. The lowest zero that is sharp, or has little loss, is the plasmon at 11.93 eV.", "Up to 8 eV, the mean ε₂ of the transitions between bands has local peaks of 8.9 at 1.4 eV, 8.1 at 2.8 eV, 8.4 at 4.4 eV and 7.8 at 6.8 eV. It is already over 1 at 0.3 eV, the lowest energy that is looked at, so no onset is given. A clear window, in which it stays under 1 just above the plasmon, is looked for only where the plasmon lies under 5 eV.", "At 633 nm, depending on the polarisation, the reflectance runs from 27 to 30%, a contrast of 3 points.", "Between 0.5 and 5 eV, a small sphere of it in water absorbs with its most prominent peak at 0.65 eV, where its cross-section for each volume is 16 μm² per μm³ and ε is −3.7 + 3.2i for the polarisation that absorbs most. By 5 eV that cross-section has risen further, to 41. The sphere's plasmon needs ε₁ near −3.5 and a small ε₂.", "From 6.52 eV to 7.00 eV, ε₁ is negative for one polarisation and positive for another, and that is the widest of several such stretches. But to count as hyperbolic it has to be larger in size than ε₂ in both, and no such range is 0.05 eV wide. Within that stretch it comes nearest at 6.76 eV, where ε is −1.1 + 7.6i along b and 1.2 + 8.0i at 35° from a."]}, "run_times": {"this_property": ["r²SCAN+rVV10 single point with independent-particle optics (12 atoms, 200 k-points, 100-point k-mesh for the optics, 248 bands, k·p interpolation between the k-points): 1.8 min on 16 vCPUs (AMD EPYC)."]}}